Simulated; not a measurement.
{"fragment": "O", "formula": "O", "covered_by": "O*, 6 in the cell, or 5.9 a nm²", "face": "Ru(0001)", "about": "Part of a network of reactions for the thermal atomic layer deposition of Ru on itself. The slab was cut from the crystal at rev-vdW-DF2's lattice (a = 2.711, c = 4.276 Å), and is 6.4 Å thick, with its lowest 50% of atoms held. In rev-vdW-DF2's tests of this slab with Cl, CO and an adatom, a finer k-mesh than the energies' moved an energy of adsorption by up to 0.01 eV (0.5%), a wider cell (where the site was the same) by 0.01 eV (0.6%), and more held layers by 0.07 eV (3.3%), where the percentages are of those energies' mean size.", "method": "Plane-wave PAW DFT in our DFT code. rev-vdW-DF2 made the structures and vibrations, from starts that learned potentials proposed, and r²SCAN+rVV10, optB88-vdW and RPBE are single points on those structures. optB88-vdW is close kin to rev-vdW-DF2, so their agreement shows little. RPBE has no dispersion, so it binds large fragments too weakly, to the slab and to each other. A star marks what is adsorbed. Energies are electronic, with no zero-point energy unless they say so. PET-MAD ran with D3 dispersion. The slab is Ru64, with its lowest 32 atoms held, in a cell of 1.02 nm² by 20 Å, with a dipole correction. Its k-mesh is 2×2 shifted for structures and 3×3 shifted for energies, which are extrapolated from a Gaussian smearing of 0.2 eV. Each energy had a search for lower electronic states. rev-vdW-DF2's also tested for a magnet, and the other methods have spin only where it found one. In a bond or a structure the slab's atoms are marked (s) and the layer's (l), and z is from the slab's highest atom under the layer alone. Atoms count as bonded within 1.22 times the sum of their covalent radii plus 0.1 Å, and hollows of different stacking aren't told apart. Wavenumbers are with the slab held still, so by the reduced mass the stretch of a bond to one of its atoms is too low, by up to about half where that atom is much the lighter. The layer is held still too, so the stretch of a heavy atom's bond to one of its light atoms can be several times too low. The layer's copies are spectators, and whatever the equation names is added to them. Every structure has that same count, which stay whole on the slab but are arranged anew, and its energy is taken against the layer alone, as its own search arranged it, which needn't be the lowest way. What is added can squeeze the spectators into the rest of a small cell, which can cost more than on a wide face at this coverage. Only a metal atom that is added, bare or in a complex, may bond to spectators, and not if one of its ligands is their like. Any other bond to one counts as another species, and so as another step. Whether such a layer would form, or last at a process's temperature, isn't tested here.", "the_layer_alone_in_rev-vdW-DF2": {"copies_by_their_bonds": {"O to 3 Ru": 6}}, "known_errors": ["Against 9 binding energies of H, O and small molecules on Ru, Rh and Ir, derived from measurements, the mean absolute error was 0.33 eV (29% of the mean size) in rev-vdW-DF2, 0.49 (43%) in r²SCAN+rVV10, 0.33 (29%) in optB88-vdW and 0.29 (25%) in RPBE. In rev-vdW-DF2, all of them were too strong. RPBE's error is mostly that of NH₃ and two alkanes, which it binds too weakly or not at all. In rev-vdW-DF2, 7 differences between them of over 0.2 eV (0.61 on average) were 25% off, and 100% had the right sign. So rev-vdW-DF2 missed our pass mark (0.2 eV and 25%, with differences under 50% off and 85% right in sign). Trends between faces are barely tested. No measured case had a halogen, a precursor or a large ligand, or was on Mo or a compound.", "That check is of clean faces. Among spectators only two values were checked, water's binding among O on Ru and CO's barrier to burning among O on Rh (with 0.44 of a layer, against the measured 0.5), and the mean absolute error was 0.18 eV (20% of the mean size) in rev-vdW-DF2, 0.33 (37%) in r²SCAN+rVV10, 0.18 (21%) in optB88-vdW and 0.27 (30%) in RPBE. These are too few for a pass.", "A lower arrangement may exist. A fragment that is no step's reactant has seldom had such a start.", "Of 161 random states and tops on covered faces, a search twice as long from another seed found one lower by over 0.1 eV for 29 (18%), by 1.12 eV at most, and only a higher one for 25. It found one for 1 of the 2 that had none.", "In 14 random cases with no spin in the narrower cells, VASP's r²SCAN+rVV10 gave the saddles' heights over their two ends within 0.008 eV of this program's on average (1.0% of their mean size), and 0.04 eV at worst."], "search": "The learned potential PET-MAD relaxed 56 starts, and then 32 changes to the lowest. Another learned potential relaxed the lowest again. DFT relaxed 5 of the proposed structures.", "reaction": "H2O(g) → O* + H2(g)", "its_energy_eV": {"covered": {"rev-vdW-DF2": 0.04, "r²SCAN+rVV10": 0.02, "optB88-vdW": 0.01, "RPBE": 0.5, "range": "0.49 eV, 344% of their mean size (0.03 eV without RPBE)", "signs": "too near zero to tell"}, "clean": {"rev-vdW-DF2": -0.63, "r²SCAN+rVV10": -0.72, "optB88-vdW": -0.68, "RPBE": -0.18}}, "rise_from_the_clean_face_eV": {"rev-vdW-DF2": 0.67, "r²SCAN+rVV10": 0.74, "optB88-vdW": 0.69, "RPBE": 0.68, "range": "0.07 eV, 10% of their mean size (0.07 eV without RPBE)", "signs": "agree"}, "in_rev-vdW-DF2": {"bonded": "O to 3 Ru", "bonded_on_the_clean_face": "O to 3 Ru", "bonds_to_the_slab_Å": {"O1–Ru(s)": [1.97, 2.01, 2.03]}, "bader_charge_e": -0.78, "work_function_eV": {"the_layer_alone": 5.8, "with_it": 5.96}, "wavenumbers_cm-1": "368 411 510", "to_the_nearest_spectators_Å": ["O1–O(l) 2.74", "O1–O(l) 2.87", "O1–O(l) 2.95"], "structure_Å": "O1 0.00 0.00 1.23; Ru(s) -1.42 -0.69 -0.02; Ru(s) 1.28 -0.70 -0.09; Ru(s) -0.10 1.64 0.04; O(l) -1.38 -2.37 1.13; O(l) 1.42 2.50 1.14; O(l) -1.49 2.55 1.22"}, "run_times": ["a search for a fragment's layers with the learned potential PET-MAD (82 atoms): 707 s on 16 vCPUs (AMD EPYC).", "anneals by molecular dynamics, and relaxations with a learned potential, and not DFT (70 atoms): 83 s on one shared H100.", "relaxations with a learned potential, and not DFT, 2 runs (70 to 71 atoms): 1 s each on one shared H100.", "rev-vdW-DF2 relaxation of a slab in our DFT code, 9 runs (70 to 71 atoms): 28 to 129 s each on 16 vCPUs (AMD EPYC, Intel Xeon).", "rev-vdW-DF2 single point on a slab in our DFT code, with a search for lower electronic states, 4 runs (70 to 71 atoms): 20 to 219 s each on 16 vCPUs (AMD EPYC).", "a search for a fragment's poses with the learned potential PET-MAD (65 atoms): 27 s on 16 vCPUs (AMD EPYC).", "a search for a fragment's poses among spectators with the learned potential PET-MAD (71 atoms): 68 s on 16 vCPUs (AMD EPYC).", "r²SCAN+rVV10 single point on a slab in our DFT code, with a search for lower electronic states, 2 runs (70 to 71 atoms): 95 to 120 s each on 16 vCPUs (AMD EPYC).", "optB88-vdW single point on a slab in our DFT code, with a search for lower electronic states, 2 runs (70 to 71 atoms): 26 to 33 s each on 16 vCPUs (AMD EPYC).", "RPBE single point on a slab in our DFT code, with a search for lower electronic states, 2 runs (70 to 71 atoms): 25 s each on 16 vCPUs (AMD EPYC).", "rev-vdW-DF2 force constants of an adsorbate by finite differences in our DFT code (71 atoms): 58 s on 16 vCPUs (AMD EPYC)."]}